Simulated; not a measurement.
{"formula": "NdAlGe", "space_group": "I4_1md", "property": "sound speeds, the Debye temperature, and rough estimates of the thermal conductivity", "method": {"name": "Christoffel's equation for sound, starting from the crystal as relaxed in optB88-vdW", "program": "VASP 6.6.1", "run_in": "optB88-vdW", "by_quantity": ["Debye temperature, longitudinal speed of sound, transverse speed of sound: optB88-vdW, from the elastic constants"], "in_general": "The elastic constants, from strained cells in the ground state's own method, give the speeds and the Debye temperature. Cahill's model gives the conductivity of a glass, and Slack's formula a rough one for the crystal, with no scattering calculated and the anharmonicity guessed from Poisson's ratio. In our test on 51 measured crystals, with r²SCAN's elastic constants, Slack's was typically off by a factor of 2.6, either way. The ground state's own program gives the stresses. Our own scripts fit the elastic constants to them, and apply the published formulas.", "caveats": ["Our PAW files hold the 4f electrons of Nd in the core, as those of a trivalent ion, so its 4f moments and levels are left out unless a method treats that shell by name."]}, "structure": {"cell": {"a": 4.27, "c": 14.712}, "sites": [["Nd", "4a", 0, 0, 0], ["Al", "4a", 0, 0, 0.416], ["Ge", "4a", 0, 0, 0.5822]], "relaxed_in": "optB88-vdW", "starting_structure": "a calculated one from the Materials Project"}, "values": {"longitudinal_sound_speed_of_a_polycrystal_in_km/s": 4.93, "shear_sound_speed_of_a_polycrystal_in_km/s": 2.93, "Debye_mean_of_the_sound_speeds_in_km/s": 3.23, "highest_sound_speed_in_any_direction_in_km/s": 5.28, "lowest_sound_speed_in_any_direction_in_km/s": 2.46, "acoustic_impedance_of_a_polycrystal_in_MRayl": 29.7, "Debye_temperature_from_the_elastic_constants_in_K": 341, "least_lattice_thermal_conductivity_at_300_K_by_Cahill's_model_in_W/(m_K)": 0.7, "lattice_thermal_conductivity_at_300_K_by_Slack's_formula_in_W/(m_K)": null}, "notes_on_the_results": {"notes": ["Sound, from the elastic constants by VASP's optB88-vdW: in a polycrystal 4.93 km/s lengthwise and 2.93 in shear, from a bulk modulus of 77.6 GPa, a shear modulus of 51.7 GPa and a density of 6.04 g/cm³. Its acoustic impedance is 29.7 MRayl.", "The three waves' speeds in km/s are 4.47, 3.33 and 3.03 along a; 5.28, 3.03 and 3.03 along c. Over all directions they range from 2.46 to 5.28.", "Debye temperature: 341 K, from a mean speed of 3.23 km/s, which is over the single crystal's directions and weights the slowest waves most.", "Cahill's model gives 0.70 W/(m K) at 300 K for the conductivity that its lattice would have as a glass, which is roughly the least that it could have.", "In optB88-vdW it is a metal, whose electrons carry and scatter heat, so Slack's estimate is left out."]}, "run_times": {"this_calculation": ["The learned potential PET-OMat, finite-difference Hessian to precondition DFT's relaxation, 4 runs (6 atoms): 8 s each on 4 vCPUs (Intel Xeon), summing to 32 s.", "VASP, optB88-vdW relaxation in a fixed cell for the elastic constants, 4 runs (6 atoms, 16×16×16 k-mesh): from 11 min to 41 min (both of those: 3 steps) on 16 vCPUs, summing to 1.7 h.", "Together these used 27 vCPU-hours."]}}